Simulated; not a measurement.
{"formula": "La6SiSe3S2", "space_group": "C2/m", "property": "orbital make-up of the electronic states", "method": {"name": "r²SCAN+rVV10, with Löwdin's projections of the states", "program": "our DFT code", "known_error": "In our tests on 61 crystals, our DFT code and VASP agreed within 0.05 eV on a centre and 1 point on a share nine times in ten, but another choice of orbitals often changes a share by 10 to 60% of itself, and typically moves a centre by 0.1 eV, or by 0.3 for an early metal's d and 0.7 for a metal's p."}, "notes": ["Our DFT code projects the states on free atoms' orbitals, made orthogonal by Löwdin's method, and our own script averages over energy, so counts and shares are approximate.", "A shell's centre is the mean energy of the middle 80% of its filled states, over all its element's atoms, and its marks are the means around their 10% and 90% points. Its count includes its share of the bonds, so a formally empty shell has one too.", "Energies are from the Fermi level, and states are counted down to −12 eV, or −17 for La 5d, Si 3p, Se 4p and S 3p. A shell may have gaps between its marks, so its centre is a mean and needn't be a level. Weight in a distant band can pull a mark far out, and the centre too.", "Densities of states are of both spins, and are converged to about 5%, except beside narrow peaks and in dips. Those at the Fermi level are averaged over about 0.1 eV, so beside a steep edge they take in its tail.", "The rest of the states lies in shells that aren't named, such as most elements' outer s, or in no orbital, as between the atoms. Most metals' empty p shells aren't projected on, so their neighbours' counts and shares take in part of that weight.", "The d shell of La is wide enough to take in part of the neighbours' states, so its weight in the filled states and at the Fermi level can be too high.", "The f shell of La is empty in the free atom, so its count is mixed in from other states, and its weight in the filled states and at the Fermi level depends much on the projection.", "These states are calculated without spin–orbit coupling, which would split Se 4p."], "values": {"filled_shells": {"La 5d": {"electrons_per_atom": 2.1, "centre_eV": null, "lower_mark_eV": null, "upper_mark_eV": -0.4}, "La 4f": {"electrons_per_atom": 0.2, "centre_eV": -2.28, "lower_mark_eV": -4.7, "upper_mark_eV": -0.2}, "Si 3p": {"electrons_per_atom": 2.9, "centre_eV": -1.49, "lower_mark_eV": -2.0, "upper_mark_eV": -1.0}, "Se 4p": {"electrons_per_atom": 4.5, "centre_eV": -4.16, "lower_mark_eV": -5.0, "upper_mark_eV": -3.6}, "S 3p": {"electrons_per_atom": 4.5, "centre_eV": -4.62, "lower_mark_eV": -5.3, "upper_mark_eV": -3.8}}, "states_at_the_fermi_level_per_eV_per_atom": 0.41, "mean_states_per_eV_per_atom_in_ranges_from_the_fermi_level": {"−1.5 to 0 eV": 0.38, "−0.3 to 0 eV": 0.39, "0 to 0.3 eV": 0.49, "0 to 1.5 eV": 0.94}, "shares_at_the_fermi_level_percent": {"La 5d": 72, "La 4f": 15, "Se 4p": 4, "Si 3p": 3, "S 3p": 2, "the rest": 5}, "states_at_the_fermi_level_per_eV_per_atom_of_its_element": {"La 5d": 0.59, "La 4f": 0.12, "Si 3p": 0.13, "Se 4p": 0.061, "S 3p": 0.041}}, "structure": {"cell": {"a": 18.692, "b": 4.268, "c": 8.563, "beta": 104.11}, "sites": [["La", "4i", 0.1633, 0, 0.0901], ["La", "4i", 0.1697, 0, 0.5742], ["La", "4i", 0.4968, 0, 0.7561], ["Si", "2a", 0, 0, 0], ["Se", "2c", 0, 0, 0.5], ["Se", "4i", 0.3333, 0, 0.1693], ["S", "4i", 0.332, 0, 0.6654]], "relaxed_in": "r²SCAN+rVV10", "starting_structure": "a calculated one from the Alexandria database"}, "ground_state": {"method": "r²SCAN+rVV10", "program": "our DFT code", "energy_above_hull_meV_per_atom": 18, "magnetic_order": "none"}, "notes_on_the_results": {"notes": ["Part of La 5d lies far down, among the s bands, which pull its lower mark down to −8.6 eV, and can pull its centre too, which comes out at −3.07 eV, so neither is given as a value.", "Within 1.5 eV of the Fermi level the density of states, per eV and atom and averaged over about 0.1 eV, is highest (3.34) at the upper end of that range. Within 1.5 eV of the Fermi level it is lowest (0.19) at −1.00 eV."]}, "run_times": {"this_property": ["Our DFT code, r²SCAN+rVV10 single point with density of states (12 atoms, 405 k-points, 2,048-point k-mesh for the density of states): 97 s on 16 vCPUs (AMD EPYC)."]}}